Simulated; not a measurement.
{"formula": "Nb4V2Ge3C3", "space_group": "C2/c", "property": "Bader charges", "method": {"name": "r²SCAN, with Bader's analysis of the density", "program": "our DFT code", "known_error": "In our tests on over 100 crystals, our DFT code's and VASP's mean charges of an element differed by 0.01 e in the median, and by about 0.3 e at most, in perchlorates, where our DFT code's match a calculation with all the electrons."}, "notes": ["A Bader charge is not an oxidation state: in a salt it's usually smaller, and in an alloy it also counts how the atoms share the space.", "Our own script averages the atoms' charges, and gives any maximum of the density on a bond between two like atoms of a non-metal or metalloid to those atoms.", "Electrons between the atoms, as in an electride, count as an atom's unless the density has a maximum there."], "values": {"mean_charges_e": {"Nb": 1.4, "V": 1.26, "Ge": -0.87, "C": -1.84}, "mean_basin_volumes_Å3": {"Nb": 12.8, "V": 9.3, "Ge": 19.3, "C": 11.4}}, "structure": {"cell": {"a": 9.508, "b": 5.493, "c": 12.782, "beta": 104.3}, "sites": [["Nb", "8f", 0.1151, 0.0824, 0.0957], ["Nb", "8f", 0.2176, 0.0839, 0.4042], ["V", "8f", 0.0566, 0.4162, 0.9179], ["Ge", "4e", 0, 0.8821, 0.25], ["Ge", "8f", 0.1498, 0.4334, 0.2501], ["C", "4c", 0.25, 0.25, 0], ["C", "8f", 0.0811, 0.2566, 0.4999]], "relaxed_in": "r²SCAN", "starting_structure": "a calculated one from the Open Quantum Materials Database"}, "ground_state": {"method": "r²SCAN", "program": "our DFT code", "energy_above_hull_meV_per_atom": 20, "magnetic_order": "none"}, "run_times": {"this_property": ["Our DFT code, r²SCAN single point with Bader charges (24 atoms, 288 k-points): 19 s on 16 vCPUs (AMD EPYC)."]}}